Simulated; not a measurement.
{"formula": "Ag2Hf(BO3)2", "space_group": "C2/m", "property": "Seebeck coefficient against doping and temperature", "of": {"carriers": "electrons"}, "method": {"name": "Boltzmann equation at a constant relaxation time, on HSE06's bands with spin–orbit coupling, as our own script fitted them to its levels and r²SCAN's", "program": "The DFT code and BoltzTraP2 26.3.1", "known_error": "In our only tests with gaps over 1 eV in r²SCAN, on three oxides and TiCoSb, whose gaps reach 2.2 eV, it fell short of all 14 measured coefficients, typically by a third."}, "notes": ["BoltzTraP2 interpolated the bands from 255 k-points that symmetry leaves distinct, and misses further points near the edges by about 1 meV.", "Each mass is that of one parabolic band with as many electrons and the same conductivity or Seebeck coefficient.", "The values without an axis are for grains of all orientations side by side. In so low a symmetry the axes are the conductivity's principal ones, which are found anew at each doping and temperature.", "While one sign of carrier conducts, the coefficient depends on how the relaxation time changes with energy, and not on its length. The second set of values has scattering in proportion to the density of states, which in doped crystals missed measurements by more, nearly always falling short, and sometimes had the wrong sign.", "The highest power factor is sought among the dopings of 10¹⁷ to 10²¹ per cm³ that give the coefficient the carriers' own sign, and leave the Fermi level within 0.5 eV of the gap.", "Doping only moves the Fermi level in the static crystal's bands, which is crude at 10²¹ per cm³. Phonon drag and polarons are left out, and whether the crystal can be so doped or so heated isn't calculated.", "The remaining notes are on the crystal's structure and ground state.", "r²SCAN puts Cu's and Ag's filled d levels too high, so such a compound's gap is typically 0.8 to 1.5 eV too narrow, and can close."], "caution": "Some of these results are doubtful; see the notes after them.", "structure": {"cell": {"a": 9.038, "b": 5.243, "c": 6.574, "beta": 123.99}, "sites": [["Ag", "4i", 0.1891, 0, 0.6345], ["Hf", "2a", 0, 0, 0], ["B", "4i", 0.4357, 0, 0.2233], ["O", "4i", 0.2727, 0, 0.1878], ["O", "8j", 0.0218, 0.2746, 0.2434]], "relaxed_in": "r²SCAN", "starting_structure": "a calculated one from the Alexandria database"}, "values": {"net_doping_per_cm3": [1e+18, 1e+19, 1e+20, 1e+21], "seebeck_coefficient_microvolt_per_K": {"300 K": [-388, -198, -61, null], "600 K": [-478, -283, -113, null], "900 K": [-532, -335, -154, null]}, "seebeck_coefficient_with_scattering_by_density_of_states_microvolt_per_K": {"300 K": [-338, -157, -40, null], "600 K": [-430, -237, -79, null], "900 K": [-482, -287, -113, null]}, "seebeck_coefficient_by_axis_microvolt_per_K": {"best conducting": {"300 K": [-388, -199, -61, null], "600 K": [-478, -283, -113, null], "900 K": [-532, -335, -154, null]}, "second": {"300 K": [-387, -198, -61, null], "600 K": [-477, -282, -113, null], "900 K": [-531, -334, -153, null]}, "third": {"300 K": [-388, -199, -61, null], "600 K": [-478, -284, -114, null], "900 K": [-532, -336, -154, null]}}, "conductivity_over_relaxation_time_1e18_per_ohm_m_s": {"300 K": [0.064, 0.63, 6.1, null], "600 K": [0.062, 0.62, 6.0, null], "900 K": [0.061, 0.6, 5.9, null]}, "conductivity_over_relaxation_time_by_axis_1e18_per_ohm_m_s": {"best conducting": {"300 K": [0.07, 0.69, 6.7, null], "600 K": [0.068, 0.68, 6.6, null], "900 K": [0.067, 0.66, 6.5, null]}, "second": {"300 K": [0.068, 0.67, 6.4, null], "600 K": [0.066, 0.66, 6.3, null], "900 K": [0.064, 0.64, 6.2, null]}, "third": {"300 K": [0.053, 0.53, 5.1, null], "600 K": [0.052, 0.52, 5.1, null], "900 K": [0.051, 0.51, 5.0, null]}}, "fermi_level_above_the_conduction_band_bottom_eV": {"300 K": [-0.05, 0.02, 0.17, null], "600 K": [-0.16, -0.03, 0.16, null], "900 K": [-0.28, -0.1, 0.14, null]}, "conductivity_mass_in_electron_masses": {"300 K": [0.44, 0.45, 0.46, null], "600 K": [0.45, 0.46, 0.47, null], "900 K": [0.46, 0.47, 0.48, null]}, "seebeck_mass_in_electron_masses": {"300 K": [0.44, 0.44, 0.45, null], "600 K": [0.44, 0.44, 0.45, null], "900 K": [0.45, 0.45, 0.45, null]}, "highest_power_factor_over_relaxation_time_1e10_W_per_m_K2_s": {"300 K": 2.8, "600 K": 7.8, "900 K": 14}, "doping_at_that_power_factor_per_cm3": {"300 K": 3e+19, "600 K": 7e+19, "900 K": 1e+20}, "seebeck_coefficient_at_that_power_factor_microvolt_per_K": {"300 K": -133, "600 K": -132, "900 K": -133}, "gap_of_these_bands_eV": 2.94}, "ground_state": {"method": "r²SCAN", "program": "dft", "energy_above_hull_meV_per_atom": 41, "magnetic_order": "none"}, "notes_on_the_results": {"notes": ["The bands are r²SCAN's, corrected by a fit to HSE06's own levels at 43 k-points. Near the edges the fit misses a point that is left out of it by about 3 meV, on average.", "The bands have a gap of 2.94 eV, against a gap of 1.77 eV in r²SCAN with spin–orbit coupling.", "Within 0.3 eV of their bottom, the conduction bands have minima at Γ (one valley).", "A null Seebeck coefficient at one doping is where the Fermi level would lie over 0.5 eV beyond the gap, which wasn't calculated."]}, "run_times": {"this_property": ["r²SCAN+SOC single point with band energies, 7 runs (11 atoms, 72 k-points): from 8 s (bands at 5 k-points) to 25 s (bands at 88 k-points) on 16 vCPUs (Intel Xeon), summing to 1.7 min.", "Gaussian-process model of a hybrid's correction to the bands, 3 runs: 2 to 3 s each on 4 vCPUs, summing to 7 s.", "HSE06+SOC single point with band energies, 2 runs (11 atoms, 36 k-points, light settings): 65 s (bands at 12 k-points) and 74 s (bands at 18 k-points) on 16 vCPUs (Intel Xeon).", "BoltzTraP2, band interpolation and Boltzmann transport (11 atoms, 7 bands, 255 irreducible k-points): 11 s on 4 vCPUs (Intel Xeon).", "BoltzTraP2, band interpolation and search for valleys (11 atoms, 7 bands, 255 irreducible k-points): 5 s on 4 vCPUs (Intel Xeon).", "Together these used 66 vCPU-minutes."]}}